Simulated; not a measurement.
{"formula": "LaTaO4", "space_group": "P2_1/c", "property": "surface energy and band edges", "of": {"face": "(0 0 1)", "termination": "O, with La at 0.35 Å beneath it as cut"}, "method": {"name": "r²SCAN on a slab, with HSE06 for the band edges that are marked so", "program": "dft", "known_error": "In our tests on ten faces, ionisation energies were on average 0.4 eV off in HSE06 and 0.8 in r²SCAN, and up to 1.1 and 1.7 too low (MgO), and seven faces' affinities 0.3 and 0.4 eV off on average, and up to 0.9 and 1.2; the surface energy is untested."}, "notes": ["The cut breaks 9.4 La–O (2.41 to 2.55 Å) and 4.7 Ta–O (1.98 Å) bonds per nm², for the two new faces together.", "The slab is bare and stoichiometric. A learned potential (PET-OMat) chose its cut and starting positions, from which r²SCAN relaxed it, with its middle held. A reconstruction may have been missed.", "The values leave out spin–orbit coupling.", "The remaining notes are on the crystal's structure and ground state.", "In a wide-gap oxide of Ti, V, Nb, Ta, Mo or W, the gap in r²SCAN is typically 0 to 15% below the measured edge of absorption, by our tests."], "values": {"surface_energy_J_per_m2": 1.08, "ionisation_energy_eV": 5.8, "electron_affinity_eV": 1.83, "ionisation_energy_hse06_eV": 6.51, "electron_affinity_hse06_eV": 1.44, "gap_at_face_eV": 3.98, "tensile_surface_stress_averaged_over_directions_N_per_m": 1.5, "outer_atoms_move_out_from_slab_middle_A": {"O": -0.03}}, "structure": {"cell": {"a": 7.67, "b": 5.576, "c": 7.822, "beta": 101.4}, "sites": [["La", "4e", 0.1552, 0.2275, 0.4027], ["Ta", "4e", 0.3329, 0.7344, 0.197], ["O", "4e", 0.1183, 0.5171, 0.1686], ["O", "4e", 0.1649, -0.01, 0.1368], ["O", "4e", 0.332, 0.6662, 0.9479], ["O", "4e", 0.4474, 0.083, 0.7894]], "relaxed_in": "r²SCAN", "starting_structure": "a measured one from the Crystallography Open Database", "slab": {"atoms": 72, "thickness_A": 23.0, "surface_cell": {"a": 5.58, "b": 7.67, "gamma": 90.0}}}, "ground_state": {"method": "r²SCAN", "program": "dft", "energy_above_hull_meV_per_atom": 0, "magnetic_order": "none"}, "run_times": {"this_property": ["The learned potential PET-OMat, first guess at the structure, which DFT may not use (24 atoms): 13 s on 4 vCPUs (Intel Xeon).", "The learned potential PET-OMat, screening and relaxations of candidate slabs, 4 runs: from 2.6 min (at most 128 atoms, 1 face) to 16 min (at most 128 atoms, 14 faces) on 16 vCPUs (AMD EPYC), summing to 27 min.", "r²SCAN relaxation in a fixed cell, 2 runs (48 atoms, 9 k-points, cell with vacuum): 48 s (7 steps) and 65 s (9 steps) on 4 vCPUs.", "r²SCAN relaxation in a fixed cell, 3 runs (cell with vacuum): from 32 s (72 atoms, 9 k-points, 7 steps) to 2.1 min (144 atoms, 6 k-points, 7 steps) on 16 vCPUs (AMD EPYC), summing to 3.3 min.", "r²SCAN relaxation in a fixed cell (96 atoms, 6 k-points, cell with vacuum, 6 steps): 5 s on one H100 GPU.", "r²SCAN single point, 7 runs: from 15 s (24 atoms, 48 k-points) to 2.7 min (96 atoms, 6 k-points, cell with vacuum) on 4 vCPUs, summing to 6.2 min.", "r²SCAN single point, 5 runs (cell with vacuum): from 9 s (48 atoms, 6 k-points) to 68 s (144 atoms, 6 k-points) on 16 vCPUs (AMD EPYC), summing to 2.4 min.", "r²SCAN single point with band energies, 3 runs (cell with vacuum): from 48 s (72 atoms, 12 k-points, bands at 22 k-points) to 2.5 min (144 atoms, 6 k-points, bands at 17 k-points) on 16 vCPUs (AMD EPYC), summing to 4.3 min.", "r²SCAN single point with band energies, 2 runs (24 atoms, bands at 1 k-point): 12 s (18 k-points) and 13 s (24 k-points) on 4 vCPUs (AMD EPYC).", "HSE06 single point with band energies (24 atoms, 18 k-points, bands at 5 k-points): 28 s on 16 vCPUs (AMD EPYC).", "HSE06 single point, 2 runs (48 atoms, 6 k-points, cell with vacuum): 11 to 16 min each on 16 vCPUs (AMD EPYC).", "HSE06 single point (96 atoms, 2 k-points, cell with vacuum): 54 min on 32 vCPUs (AMD EPYC).", "Together these used 47 vCPU-hours and 5 s of an H100.", "These runs were for 3 cuts of its faces together."]}}